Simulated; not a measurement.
{"formula": "C11H14BrKN4O2Pt", "space_group": "C2/m", "property": "band gap under pressure", "method": {"name": "r²SCAN+rVV10, from cells of slightly less and more volume with the shape and atoms relaxed, at 0 K", "program": "dft", "known_error": "In our tests of r²SCAN on nine mostly stiff crystals without moments, the gap's dE/d ln V was on average 1.0 eV from the measured one and its dE/dP 7 meV per GPa, though a soft crystal's error per GPa can be many times that."}, "notes": ["Its molecules, chains or layers are only weakly bound to one another, so the modulus, and any slope per GPa, is rough.", "The slopes leave out spin–orbit coupling, which can change them.", "The remaining notes are on the crystal's structure and ground state.", "In our tests on compounds of Rh, Ir, Pd, Pt or Au with oxygen or a halogen, the gap in r²SCAN+rVV10 was typically 30 to 50% narrower than HSE06's, which may itself be too wide."], "caution": "Some of these results are doubtful; see the notes after them.", "structure": {"cell": {"a": 10.271, "b": 17.853, "c": 8.005, "beta": 101.63}, "sites": [["K", "4i", 0.0079, 0, 0.2972], ["Pt", "4i", 0.3159, 0, 0.6512], ["C", "4i", 0.345, 0, 0.217], ["C", "8j", 0.0388, 0.3124, 0.8152], ["C", "8j", 0.0539, 0.4245, 0.2632], ["C", "8j", 0.138, 0.3638, 0.8409], ["C", "8j", 0.2061, 0.151, 0.5506], ["C", "8j", 0.2116, 0.3193, 0.2826], ["O", "8j", 0.1704, 0.0759, 0.5561], ["N", "8j", 0.0776, 0.3506, 0.2477], ["N", "8j", 0.0791, 0.4325, 0.7945], ["H", "4i", 0.2585, 0, 0.112], ["H", "4i", 0.3127, 0, 0.3403], ["H", "8j", 0.0393, 0.253, 0.8414], ["H", "8j", 0.1154, 0.1855, 0.5212], ["H", "8j", 0.2016, 0.2585, 0.2869], ["H", "8j", 0.2441, 0.3588, 0.8873], ["H", "8j", 0.2373, 0.3387, 0.5508], ["H", "8j", 0.2391, 0.1661, 0.8222], ["Br", "4g", 0, 0.1234, 0]], "relaxed_in": "r²SCAN+rVV10", "starting_structure": "a measured one from the Crystallography Open Database"}, "values": {"gap_slope_with_pressure_meV_per_GPa": -26.2, "gap_slope_with_log_volume_eV": 0.35, "least_direct_gap_slope_with_log_volume_eV": 0.19, "hydrostatic_bulk_modulus_GPa": 13.3}, "ground_state": {"method": "r²SCAN+rVV10", "program": "dft", "energy_above_hull_meV_per_atom": 220, "band_gap_eV": 2.95, "band_gap_with_spin_orbit_eV": 2.85, "magnetic_order": "none"}, "notes_on_the_results": {"notes": ["With 2% less and more volume (steps of 0.02 in ln V), and the shape and atoms relaxed, the pressure changes by +0.28 and −0.25 GPa, which is a bulk modulus of 13.3 GPa. Each 1% of volume changes a by 0.33%, b by 0.17% and c by 0.62%, and the angles too.", "The r²SCAN+rVV10 gap changes by −5 meV when squeezed and by +9 meV when stretched, so dE/d ln V is 0.35 eV and dE/dP is −26.2 meV per GPa. The two sides differ, so that slope is rough.", "The least direct gap changes by −2 meV when squeezed and by +6 meV when stretched, so its dE/d ln V is 0.19 eV and its dE/dP is −14.0 meV per GPa. The two sides differ, so that slope is rough.", "In this method a strain lowers the structure's energy, so it is mechanically unstable, and these results are for it with its symmetry kept.", "A slope of under 1 eV in the volume is within the method's error, so even its sign is unsure."]}, "run_times": {"this_property": ["r²SCAN+rVV10 relaxation in a fixed cell, 9 runs (68 atoms, 75 k-points): from 48 s (1 step) to 2.8 min (8 steps) on 16 vCPUs (Intel Xeon), summing to 18 min.", "r²SCAN+rVV10 single point with band energies, 3 runs (68 atoms, 16 k-points, bands at 38 k-points): 17 to 33 s each on 16 vCPUs (Intel Xeon), summing to 80 s.", "Together these used 5.2 vCPU-hours."]}}